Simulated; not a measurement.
{"formula": "MnVO4", "space_group": "Cm", "property": "electric field gradients and quadrupole couplings", "method": {"name": "r²SCAN+U (U = 1.7 eV on Mn and 1 eV on V)", "program": "dft", "known_error": "In our tests on 74 crystals, none a known magnet or with a U, 83 quadrupole couplings lay typically 10% from the measured ones, but small ones can be far off, and in four salts with nearly degenerate d orbitals Fe's Mössbauer splittings were mostly 1.6 to 3 times too large."}, "notes": ["The gradients are for atoms at rest. Vzz is the tensor's principal value of largest size. A coupling is the size of eQVzz/h, for the isotope's tabulated quadrupole moment Q (Stone, IAEA, INDC(NDS)-0833, 2021). A site's number counts its element's sites in the structure's order.", "The remaining notes are on the crystal's structure and ground state.", "In our tests on oxides, the gap in r²SCAN with a U missed measured ones by 0.5 eV on average, and was about as often too wide as too narrow.", "r²SCAN+U can choose the wrong magnetic order, or give one to a crystal that really has none."], "caution": "Some of these results are doubtful; see the notes after them.", "structure": {"cell": {"a": 8.968, "b": 6.396, "c": 5.721, "beta": 129.38}, "sites": [["Mn", "2a", 0, 0, 0], ["Mn", "2a", 0.4797, 0, 0.2317], ["V", "2a", 0.038, 0, 0.5323], ["V", "2a", 0.5152, 0, 0.7436], ["O", "2a", 0.2814, 0, 0.7735], ["O", "2a", 0.3154, 0, 0.3284], ["O", "2a", 0.6439, 0, 0.1349], ["O", "2a", 0.6813, 0, 0.6964], ["O", "4b", 0.4879, 0.3124, 0.2509], ["O", "4b", 0.4896, 0.3072, 0.7273]], "relaxed_in": "r²SCAN+U (U = 1.7 eV on Mn and 1 eV on V)", "starting_structure": "a calculated one from the Alexandria database"}, "values": {"sites": {"Mn1": {"Vzz_1e21_V_per_m2": 3.38, "asymmetry": 0.35, "isotope": "55Mn", "quadrupole_coupling_size_MHz": 27.0, "highest_NQR_line_MHz": 7.9}, "Mn2": {"Vzz_1e21_V_per_m2": 3.14, "asymmetry": 0.91, "isotope": "55Mn", "quadrupole_coupling_size_MHz": 25.0, "highest_NQR_line_MHz": 6.72}, "V1": {"Vzz_1e21_V_per_m2": 5.59, "asymmetry": 0.57, "Vzz_axis": "towards a neighbouring O", "isotope": "51V", "quadrupole_coupling_size_MHz": 7.03, "highest_NQR_line_MHz": 1.46}, "V2": {"Vzz_1e21_V_per_m2": -10.5, "asymmetry": 0.21, "Vzz_axis": "towards a neighbouring O", "isotope": "51V", "quadrupole_coupling_size_MHz": 13.3, "highest_NQR_line_MHz": 2.83}, "O1": {"Vzz_1e21_V_per_m2": 3.8, "asymmetry": 0.72, "isotope": "17O", "quadrupole_coupling_size_MHz": 2.35, "highest_NQR_line_MHz": 0.651}, "O2": {"Vzz_1e21_V_per_m2": -5.24, "asymmetry": 0.84, "isotope": "17O", "quadrupole_coupling_size_MHz": 3.24, "highest_NQR_line_MHz": 0.881}, "O3": {"Vzz_1e21_V_per_m2": 1.94, "asymmetry": 0.73, "isotope": "17O", "quadrupole_coupling_size_MHz": 1.2, "highest_NQR_line_MHz": 0.333}, "O4": {"Vzz_1e21_V_per_m2": 2.64, "asymmetry": 0.41, "isotope": "17O", "quadrupole_coupling_size_MHz": 1.64, "highest_NQR_line_MHz": 0.476}, "O5": {"Vzz_1e21_V_per_m2": -6.6, "asymmetry": 0.61, "isotope": "17O", "quadrupole_coupling_size_MHz": 4.09, "highest_NQR_line_MHz": 1.15}, "O6": {"Vzz_1e21_V_per_m2": -6.05, "asymmetry": 0.56, "isotope": "17O", "quadrupole_coupling_size_MHz": 3.74, "highest_NQR_line_MHz": 1.06}}}, "ground_state": {"method": "r²SCAN+U", "program": "dft", "energy_above_hull_meV_per_atom": 39, "magnetic_order": "antiferromagnetic", "kind_of_order_is_decided_in_this_method": false}, "notes_on_the_results": {"notes": ["By Löwdin's projections, V1's d orbitals hold 3.14 electrons, and dxy + dx²−y² − (dxz + dyz)/2 − dz² is −0.11, with z along the axis of Vzz; V2's d orbitals hold 3.15 electrons, and dxy + dx²−y² − (dxz + dyz)/2 − dz² is −0.14, with z along the axis of Vzz. These counts move charge from anions to cations, so they compare only between sites with like neighbours, and to about 0.03 electron. A positive imbalance makes Vzz more positive, but uneven p orbitals, which aren't counted, often outweigh it.", "The gradients are those of the magnetic state, whose order, uneven filling of the orbitals or slight distortion can give a site a gradient or an asymmetry that the structure's symmetry forbids. Where it makes a site's atoms differ, the largest is given. Vzz runs from −3.11 to +3.14 at Mn2, from +1.78 to +1.94 at O3 and from +2.27 to +2.64 at O4. An NQR line leaves out the hyperfine field of that order, which would split it.", "Where the asymmetry is near 1, Vzz's sign and axis say little.", "The remaining notes are on the crystal's structure and ground state.", "The crystal's relaxation began in space group Cc with 12 atoms in the primitive cell, and didn't keep that symmetry.", "Another structure of this formula, one from the Materials Project in space group Imma, lies 34 meV per atom below the crystal.", "Against the structure on which the magnetic orders were first compared, the lowest one's relaxation strains the crystal by up to 4.2% and shifts atoms by up to 0.23 Å.", "The electrons with a U may settle in several states, and this is the lowest that a search found in this cell."]}, "run_times": {"this_property": ["r²SCAN+U single point with electric field gradients (48 atoms, 96 k-points, spin-polarised): 3.7 min on 16 vCPUs (Intel Xeon).", "r²SCAN+U single point (48 atoms, 96 k-points, spin-polarised): 4.1 min on 16 vCPUs (Intel Xeon).", "Together these used 2.1 vCPU-hours."]}}